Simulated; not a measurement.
{"formula": "Cu2SiS3", "space_group": "Cc", "property": "piezoelectric response", "method": {"name": "r²SCAN, from the Berry phases and stresses of strained cells, the Born charges and the vibrations at Γ, at 0 K", "program": "dft", "known_error": "In our tests of r²SCAN on three crystals like wurtzite, d₃₃ was 2 to 20% from the measured one, and a soft crystal's coefficients, or those whose electrons' and atoms' parts largely cancel, can be much further off."}, "notes": ["The coefficients are the independent ones of one domain, in Voigt's notation, with x along a and y in the plane of a and b. e is for a held strain, and d for a free crystal.", "The remaining notes are on the crystal's structure and ground state.", "A crystal with this formula and space group has been made, but this one began from another, predicted structure, and needn't have the same arrangement of atoms.", "r²SCAN puts Cu's and Ag's filled d levels too high, so such a compound's gap is typically 0.6 to 1.1 eV too narrow, and can close."], "caution": "Some of these results are doubtful; see the notes after them.", "values": {"largest_longitudinal_e_C_per_m2": 0.2, "largest_longitudinal_d_pC_per_N": 1.3, "largest_shear_d_pC_per_N": 1.8, "size_of_hydrostatic_d_pC_per_N": 1.7, "largest_longitudinal_g_mV_m_per_N": 15.5, "largest_thickness_coupling_k2_percent": 0.2, "largest_shear_thickness_coupling_k2_percent": 0.1, "largest_clamped_film_e31f_C_per_m2": 0.14, "largest_harvesting_figure_GPa": 0.2, "e_C_per_m2": {"e11": -0.14, "e12": -0.04, "e13": 0.03, "e15": 0.04, "e24": -0.03, "e26": -0.03, "e31": -0.12, "e32": -0.11, "e33": -0.2, "e35": -0.01}, "d_pC_per_N": {"d11": -1.2, "d12": 0.1, "d13": 0.5, "d15": 1.4, "d24": -0.9, "d26": -0.8, "d31": -0.4, "d32": -0.3, "d33": -1.0, "d35": -0.3}, "elastic_constants_GPa": {"C11": 140, "C12": 63.3, "C13": 51.7, "C22": 141, "C23": 52.6, "C33": 168, "C44": 32.7, "C55": 30.0, "C66": 38.9, "C15": -2.5, "C25": 0.7, "C35": 1.0, "C46": -1.9}}, "structure": {"cell": {"a": 10.975, "b": 6.319, "c": 7.01, "beta": 120.54}, "sites": [["Cu", "4a", 0, 0.0807, 0], ["Cu", "4a", 0.1671, 0.4139, 0.5263], ["Si", "4a", 0.3163, 0.0831, 0.9914], ["S", "4a", 0.1274, 0.0865, 0.3744], ["S", "4a", 0.2924, 0.4044, 0.9005], ["S", "4a", 0.4456, 0.0746, 0.3682]], "relaxed_in": "r²SCAN", "starting_structure": "a calculated one from the Alexandria database"}, "ground_state": {"method": "r²SCAN", "program": "dft", "energy_above_hull_meV_per_atom": 22, "magnetic_order": "none"}, "notes_on_the_results": {"notes": ["The longitudinal e is largest in size along (x, y, z) = (−0.02, 0.00, 1.00), at −0.20 C/m². Of that, −0.71 comes from the electrons with the atoms held, and +0.51 from the atoms' shifts.", "A plate's most nearly longitudinal thickness vibration has a coupling k² of up to 0.2%, with the plate's normal along (x, y, z) = (−0.01, 0.00, 1.00). Along it, the static permittivity with the cell held is 11.4, and the stiffness against stretching is 168 GPa. A shear thickness vibration's k² is up to 0.1%, with the normal along (x, y, z) = (−0.71, 0.00, 0.70). Its motion is along (x, y, z) = (0.74, 0.00, 0.67), with an e of 0.09 C/m² in size and a stiffness at zero field of 50.9 GPa. The static permittivity along that normal is 11.1.", "In a film that its substrate holds in the plane, the transverse coefficient e₃₁,f, which is the charge on its faces for a stretch in the plane, is up to 0.14 C/m² in size, with the film's normal along (x, y, z) = (−0.96, 0.00, 0.30). With that normal, e₃₁,f is −0.14 C/m² for a stretch along (x, y, z) = (0.30, 0.00, 0.96), against −0.05 for one across that. Of the −0.14, −0.58 comes from the electrons with the atoms held, and +0.44 from the atoms' shifts. The harvesting figure e₃₁,f²/ε is up to 0.2 GPa, with the normal along (x, y, z) = (−0.96, 0.00, 0.28), where the film's relative permittivity is 9.9.", "In size, the largest longitudinal d is 1.3 pC/N, along (x, y, z) = (−0.98, 0.00, 0.20). The largest voltage coefficient g of a plate with electrodes on its faces, which is d over the free crystal's permittivity, both along its normal, is 15.5 mV m/N, along (x, y, z) = (−0.99, 0.00, 0.14). The largest shear coefficient of any cut is 1.8 pC/N in size, with the field along (x, y, z) = (0.96, 0.00, 0.28), and the shear in a plane that contains the field. The hydrostatic coefficient, which is the polarisation that an equal pressure on all sides gives, is 1.7 pC/N in size.", "The electrons' and the atoms' parts largely cancel, so e and the figures that follow from it are rough.", "The remaining notes are on the crystal's structure and ground state.", "Another structure of this formula, one from the Materials Project in space group Cc too but with its atoms arranged differently, lies 16 meV per atom below the crystal."]}, "run_times": {"this_property": ["r²SCAN DFPT Γ-point phonons, permittivity and Born charges with their ground state (12 atoms, 120 k-points, further k-points of its own for the field's response): 1.7 min on 16 vCPUs (AMD EPYC).", "r²SCAN single point with Berry-phase polarisation, 5 runs (12 atoms, 180 k-points): 93 to 98 s each on 4 vCPUs (AMD EPYC), summing to 7.9 min.", "r²SCAN single point with Berry-phase polarisation, 4 runs (12 atoms, 180 k-points): 35 to 50 s each on 16 vCPUs (AMD EPYC), summing to 2.9 min.", "Together these used 1.8 vCPU-hours."]}}